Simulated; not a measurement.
{"formula": "HfRh3", "space_group": "Pm-3m", "property": "sound speeds, the Debye temperature, and rough estimates of the thermal conductivity", "method": {"name": "Christoffel's equation for sound, starting from the crystal as relaxed in r²SCAN+D4", "program": "dft", "run_in": "r²SCAN+D4", "by_quantity": ["Debye temperature, longitudinal speed of sound, transverse speed of sound: r²SCAN+D4, from the elastic constants"], "in_general": "The elastic constants, from strained cells in the ground state's own method, give the speeds and the Debye temperature. Cahill's model gives the conductivity of a glass, and Slack's formula a rough one for the crystal, with no scattering calculated and the anharmonicity guessed from Poisson's ratio. In our test on 51 measured crystals, with r²SCAN's elastic constants, Slack's was typically off by a factor of 2.6, either way. The ground state's own program gives the stresses. Our own scripts fit the elastic constants to them, and apply the published formulas."}, "structure": {"cell": {"a": 3.905}, "sites": [["Hf", "1a", 0, 0, 0], ["Rh", "3c", 0, 0.5, 0.5]], "relaxed_in": "r²SCAN+D4", "starting_structure": "a measured one from the Crystallography Open Database"}, "values": {"longitudinal_sound_speed_of_a_polycrystal_in_km/s": 5.55, "shear_sound_speed_of_a_polycrystal_in_km/s": 3.08, "Debye_mean_of_the_sound_speeds_in_km/s": 3.41, "highest_sound_speed_in_any_direction_in_km/s": 5.86, "lowest_sound_speed_in_any_direction_in_km/s": 2.56, "acoustic_impedance_of_a_polycrystal_in_MRayl": 75.3, "Debye_temperature_from_the_elastic_constants_in_K": 413, "least_lattice_thermal_conductivity_at_300_K_by_Cahill's_model_in_W/(m_K)": 0.95, "lattice_thermal_conductivity_at_300_K_by_Slack's_formula_in_W/(m_K)": null}, "notes_on_the_results": {"notes": ["Sound, from the elastic constants by the DFT code's r²SCAN+D4: in a polycrystal 5.55 km/s lengthwise and 3.08 in shear, from a bulk modulus of 246 GPa, a shear modulus of 129 GPa and a density of 13.58 g/cm³. Its acoustic impedance is 75.3 MRayl.", "The three waves' speeds in km/s are 5.18, 3.49 and 3.49 along a. Over all directions they range from 2.56 to 5.86.", "Debye temperature: 413 K, from a mean speed of 3.41 km/s, which is over the single crystal's directions and weights the slowest waves most.", "Cahill's model gives 0.95 W/(m K) at 300 K for the conductivity that its lattice would have as a glass, which is roughly the least that it could have.", "In r²SCAN+D4 it is a metal, whose electrons carry and scatter heat, so Slack's estimate is left out.", "A scan of these strained cells with the program dftd4 found no sharp step in D4."]}, "run_times": {"this_calculation": ["r²SCAN+D4 relaxation in a fixed cell for the elastic constants, 3 runs (4 atoms, 19×19×19 k-mesh, 1 step): 7 to 37 s each on 16 vCPUs, summing to 77 s.", "dftd4, D4 dispersion coefficients under strain (4 atoms): 1 s on 4 vCPUs (AMD EPYC).", "Together these used 21 vCPU-minutes."]}}